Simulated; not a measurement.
{"formula": "Bi4(P2Se6)3", "space_group": "P-1", "property": "point defect", "of": {"defect": "Br on Se's site", "site": ["Se", "2i", 0.1725, 0.7771, 0.3009]}, "method": {"name": "r²SCAN+rVV10 supercell at one k-point, searched from several starting structures in PBEsol, corrected for its size, and set against HSE06's band edges", "program": "VASP 6.6.1, with our DFT code for the band edges and the permittivity, and pydefect 0.10.1 for the correction", "known_error": "Twenty donors' levels were 0.15 eV from measured ones on average, but the seven deeper than 0.1 eV were 0.4 off and the worst 1.4; formation energies were 0.5 eV off for Schottky and Frenkel pairs, nearly all in halides, and a like calculation of neutral oxygen vacancies was 0.8 eV off."}, "notes": ["Only the nearest neighbours are listed, so longer bonds may be left out.", "The remaining notes are on the crystal's structure and ground state.", "Without spin–orbit coupling, the gap in r²SCAN+rVV10 of a compound of Pb, Bi or Po can be far wider than the real one, as it is in PbTe and Bi₂Te₃.", "With spin–orbit coupling a gap in r²SCAN+rVV10 is usually too narrow, so it needn't be nearer the real one than the gap without."], "caution": "Some of these results are doubtful; see the notes after them.", "values": {"host_band_gap_eV": 2.04, "stable_charges": [1, -1], "transition_levels": [{"charges": "+1/-1", "above_valence_band_eV": 1.44, "below_conduction_band_eV": 0.6}], "formation_energy_with_fermi_level_at_valence_band_top_eV": {"+1": -0.22, "-1": 2.66}, "formation_energy_with_fermi_level_in_mid_gap_eV": 0.8, "growth_for_these_energies": {"favours_the_defect": "most", "chemical_potentials_from_elements_at_0_K_eV": {"Br": -1.08, "Se": -0.21}, "in_equilibrium_with": ["Br₂ gas at 1000 K and 1 bar", "elemental P", "solid Bi₂Se₃ from the Materials Project"]}}, "structure": {"cell": {"a": 6.796, "b": 12.261, "c": 17.899, "alpha": 93.81, "beta": 90.43, "gamma": 91.58}, "sites": [["Bi", "2i", 0.0211, 0.1001, 0.1128], ["Bi", "2i", 0.0664, 0.4673, 0.8108], ["Bi", "2i", 0.4317, 0.9721, 0.3103], ["Bi", "2i", 0.4704, 0.6053, 0.6158], ["P", "2i", 0.0525, 0.1647, 0.7716], ["P", "2i", 0.0611, 0.4894, 0.4423], ["P", "2i", 0.0732, 0.8248, 0.113], ["P", "2i", 0.4278, 0.4131, 0.1512], ["P", "2i", 0.4308, 0.0792, 0.4872], ["P", "2i", 0.4523, 0.7468, 0.8197], ["Se", "2i", 0.1168, 0.9888, 0.7494], ["Se", "2i", 0.1203, 0.3179, 0.4193], ["Se", "2i", 0.1432, 0.6553, 0.0835], ["Se", "2i", 0.155, 0.3782, 0.0861], ["Se", "2i", 0.1593, 0.4362, 0.6271], ["Se", "2i", 0.1725, 0.7771, 0.3009], ["Se", "2i", 0.1651, 0.0294, 0.4216], ["Se", "2i", 0.1677, 0.1043, 0.9519], ["Se", "2i", 0.1986, 0.7008, 0.7463], ["Se", "2i", 0.3009, 0.1887, 0.244], ["Se", "2i", 0.3144, 0.2706, 0.779], ["Se", "2i", 0.3273, 0.9396, 0.114], ["Se", "2i", 0.3344, 0.5949, 0.446], ["Se", "2i", 0.3514, 0.8501, 0.5869], ["Se", "2i", 0.3552, 0.5102, 0.9203], ["Se", "2i", 0.3643, 0.1668, 0.5938], ["Se", "2i", 0.3753, 0.5095, 0.258], ["Se", "2i", 0.3886, 0.8322, 0.9267]], "relaxed_in": "r²SCAN+rVV10", "starting_structure": "a measured one from the Crystallography Open Database"}, "ground_state": {"method": "r²SCAN+rVV10", "program": "our DFT code", "energy_above_hull_meV_per_atom": 0, "magnetic_order": "none"}, "notes_on_the_results": {"notes": ["Charges from +1 to −1 were calculated, in a supercell of 112 atoms whose images lie 13.6 Å apart. There, at one mean-value k-point, away from Γ, VASP relaxed 13 defect structures with PBEsol, and then, with r²SCAN+rVV10, the best at each charge that the defect held. A relaxation stops, often at its first step in the second functional, once it is predicted to gain under 4 meV more in the first or 8 meV in the second, and that gain is counted. One that runs out of steps may have up to 50 meV left. The size correction (after Kumagai and Oba) uses a static permittivity of 22 to 40 by axis. Of three sites it is on the one that is lowest at a charge of +1, by 0.08 and 0.14 eV in PBEsol. Its other charges were started only there, and on another site its levels may differ. Of the 18 sites that Se has, only three were calculated.", "Aligned by the mean electrostatic potential, HSE06's valence-band top lies 0.26 eV below r²SCAN+rVV10's, and its conduction-band bottom 0.15 eV above r²SCAN+rVV10's, whose gap is 1.63 eV with the supercell's settings. These values leave out spin–orbit coupling, which narrows the ground state's gap by 0.39 eV. Unless it is said below, a deep level stays put while those edges move, so its depth changes by that edge's shift.", "The level (+1/−1) takes more than one electron at once (negative U), and there the charge 0 lies 0.15 eV higher with its electron self-trapped (and its self-interaction taken out).", "At a charge of +1, it has 1 P at 2.26 Å, where Se had 1 P at 2.16 Å. At a charge of −1, it has 1 Bi at 2.67 Å, 1 P at 3.17 Å and 1 Se at 3.24 Å, where Se had 1 P at 2.16 Å, and lies 1.6 Å off the site, and one Bi atom has moved 0.8 Å towards the defect's site.", "The following capture's numbers are only for information, and aren't settled, since one of its two states is never stable. At a charge of 0 the defect can capture a hole from the valence-band top, which frees 1.59 eV. The atoms then move, by 6.2 amu^½ Å in mass-weighted distance, and give 0.71 eV to phonons, so the emission peaks at 0.88 eV. Of that relaxation, 0.08 eV is the correction for the cell's size, mostly for the ions' polarisation beyond it. The motion and its forces are only those within the cell. By the forces that set off that motion, the phonons' mean energy is 15 meV, and so the Huang–Rhys factor is 48. That makes the band 0.24 eV wide at half its height in the cold, and 0.46 eV at 300 K. The two states' parabolas cross 0.27 eV up, which is the classical barrier to capture without light. Any error in HSE06's gap passes into these energies. This capture is at the level (+1/0), 1.59 eV above the valence-band top and 0.45 eV below the conduction-band bottom. That isn't among the levels above, since the state at a charge of 0 misses being stable by 0.15 eV where it comes nearest. In that state the electron traps itself. 26% of its orbital is on one Br, with 24% on one P and 24% in all on two Se nearby. The Br's bond to P, of 2.26 Å, lengthens by 0.32 Å, and its bond to Bi, of 3.32 Å, shortens by 0.21 Å. The Br moves 0.39 Å relative to those neighbours.", "With the Fermi level at the valence-band top, the formation energy is 1.37 eV at a charge of 0. By these runs that charge is never stable.", "Br₂ is taken as no richer than at 1000 K and 1 bar, and all else is at 0 K. With the Fermi level less than 0.22 eV above the valence-band top its energy is below zero, so it would form until it had pushed the Fermi level back.", "Another form of this crystal is 1 meV per atom lower, so this one may be unstable to a distortion that this supercell can't hold.", "The remaining notes are on the crystal's structure and ground state.", "The ground state's band edges weren't searched for again with spin–orbit coupling, so its gap with that may be too wide."]}, "run_times": {"this_property": ["Our DFT code, r²SCAN single point, 2 runs (56 atoms): 22 s (6 k-points) and 65 s (30 k-points) on 16 vCPUs (AMD EPYC).", "Our DFT code, r²SCAN single point with band energies, 4 runs (56 atoms): from 45 s (18 k-points, bands at 4 k-points) to 2.5 min (6 k-points, bands at 70 k-points) on 16 vCPUs (AMD EPYC), summing to 6.3 min.", "Our DFT code, HSE06 single point with band energies (56 atoms, 4 k-points, bands at 3 k-points): 31 min on 32 vCPUs (AMD EPYC).", "Our DFT code, r²SCAN DFPT Γ-point phonons, permittivity and Born charges with their ground state (56 atoms, 12 k-points, further k-points of its own for the field's response): 33 min on 16 vCPUs (AMD EPYC).", "pydefect, finite-size charge corrections, 23 runs: 2 to 5 s each on 4 vCPUs, summing to 67 s.", "Its runs, timed or not, include those on the perfect crystal, and any on an element, but not those behind its hull of competing phases."]}}